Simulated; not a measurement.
{"formula": "BaSr2CaPt", "space_group": "P4/mmm", "property": "plasma frequency and Fermi velocity", "method": {"name": "r²SCAN", "program": "The DFT code and BoltzTraP2 26.3.1", "known_error": "In our tests on 28 metals, its plasma frequencies missed the measured ones by 13% in the median and were mostly too high, most of all in the magnets Fe and FeSn, at 1.7 and 2.6 times the measured."}, "notes": ["BoltzTraP2 interpolated the bands from 612 irreducible k-points. The sums over the Fermi surface are at 300 K, without spin–orbit coupling. The plasma frequency is Drude's, unscreened. All electrons are taken to have one mean free path λ, which isn't calculated. Correlations that make electrons heavier are left out.", "These are the figures of the magnetic order that is given, and can change much with that order."], "caution": "The crystal's structure or ground state is in some doubt; see the notes after the results.", "structure": {"cell": {"a": 6.074, "c": 5.804}, "sites": [["Ba", "1a", 0, 0, 0], ["Sr", "2e", 0, 0.5, 0.5], ["Ca", "1c", 0.5, 0.5, 0], ["Pt", "1d", 0.5, 0.5, 0.5]], "relaxed_in": "r²SCAN", "starting_structure": "a calculated one from the Alexandria database"}, "values": {"plasma_frequency_eV": 2.57, "rms_fermi_velocity_1e5_m_per_s": 4.05, "resistivity_times_mean_free_path_1e-16_ohm_m2": 32.4, "lowest_plasma_frequency_eV": 2.42, "highest_plasma_frequency_eV": 2.85, "resistivity_times_mean_free_path_along_best_axis_1e-16_ohm_m2": 26.7, "resistivity_times_mean_free_path_along_worst_axis_1e-16_ohm_m2": 36.3, "spin_polarisation_of_current_percent": -17}, "ground_state": {"method": "r²SCAN", "program": "dft", "energy_above_hull_meV_per_atom": 55, "magnetic_order": "ferromagnetic", "kind_of_order_is_decided_in_this_method": false}, "notes_on_the_results": {"notes": ["The plasma frequency is 2.42 eV in the ab plane and 2.85 along c, with a root mean square of 2.57.", "The resistivity times λ is 36.3 × 10⁻¹⁶ Ω m² in the ab plane and 26.7 along c, with a harmonic mean of 32.4.", "The mean plasma frequency is 1.66 eV for the majority spin and 1.97 eV for the minority spin, which add in squares. In these sums the two spins have 0.29 and 0.37 states per eV and atom, with root-mean-square velocities of 3.94 and 4.12 × 10⁵ m/s. With one relaxation time, the current's spin polarisation is 17%, in favour of the minority spin.", "The remaining notes are on the crystal's structure and ground state.", "The magnetic order is undecided, since the lowest states are too close to rank with confidence. DFT often gives a metal weak moments that the real one lacks, so this one's may not be real."]}, "run_times": {"this_property": ["r²SCAN single point with band energies (5 atoms, 384 k-points, bands at 48 k-points, spin-polarised): 52 s on 4 vCPUs (Intel Xeon).", "r²SCAN single point with band energies, 6 runs (5 atoms, 384 k-points, spin-polarised): from 13 s (bands at 250 k-points) to 30 s (bands at 612 k-points) on 16 vCPUs (Intel Xeon), summing to 2.0 min.", "BoltzTraP2, band interpolation and Boltzmann transport, 4 runs (5 atoms, 8 bands): from 3 s (48 irreducible k-points) to 5 s (612 irreducible k-points) on 4 vCPUs (AMD EPYC), summing to 14 s.", "Together these used 37 vCPU-minutes."]}}